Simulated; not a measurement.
{"film": "amorphous Ge₂As₃Se₅", "guest": "Ru", "charge": "0", "method": "Plane-wave PAW DFT in our DFT code, at Γ, in fixed periodic cells with one added atom of the guest. Many starts were proposed by a learned potential, and r²SCAN found every structure here, with a cutoff of 330 eV, coarse grids and a held total spin. Energies are single points at those structures, with a free spin and the program's search for lower electronic states, in r²SCAN, r²SCAN+rVV10 and PBEsol at 570 eV, and in HSE06 and DD-PBE0 at 510 eV. (The cutoffs are smooth, and the program's warnings quote their upper ends, 10% higher.) Another method may prefer another site, spin or path than r²SCAN's. DD-PBE0 is PBE0 with 1/ε∞ of exact exchange, here 0.14. A full shell with a wide gap was tested for a magnetic state only in r²SCAN. There is no spin–orbit coupling, and no thermal or zero-point term. A cell's highest filled and lowest empty Kohn–Sham levels are given where they lie at the guest, shifted for its images, which can put them outside the gap.", "cells": "The film is modelled by 6 periodic cells, with no surface, which were chosen from 10 for a low energy and a wide gap. First a learned NEP potential quenched them from the melt at a median rate of about 0.5 K/ps under 0.3 GPa, and the learned PET-MAD-S 1.6 annealed those. r²SCAN, in an earlier build of our DFT code, then aged each by keeping whichever of over 100 local disturbances lowered it, and r²SCAN+rVV10 relaxed it to zero stress. This record uses 2 of them.", "check_against_measurements": "This film and charge haven't been checked. In the method's main check, which it missed, singly charged ions' barriers in SiO₂ and As₂Se₃ were about a quarter too low. Six looser comparisons were from 56% too low to 31% too high, and four disputed or doubtful measurements were missed by factors of 2 to 9.", "known_errors": "Cells' barriers scatter by a median 21% of their mean. A missed chain leaves a barrier too high, and a missed site too low. Searched twice as hard from another seed, 11 barriers under 2.8 eV moved by a mean of 7% (37% at worst). Higher ones are usually too high: 11 moved by a mean of 12% (39% at worst), mostly downwards. The RPA, at r²SCAN's structures, differed from 113 full shells' barriers by a mean of 4%, and VASP's r²SCAN from 14 barriers by 1%. In cells four times as large, 9 barriers at charge +1 moved by a mean of 1.4%, and 3 other saddles weren't found again. Real films have rarer and deeper traps, and other defects, than a few small cells do.", "film_alone": {"atoms_in_a_cell": {"As": 30, "Ge": 20, "Se": 50}, "density_g_per_cm3": 4.48, "r²SCAN_permittivity_at_Γ_as_a_median_of_three_cells": {"static": 9.21, "optical": 6.99}, "gap_at_Γ_eV": {"r²SCAN": 1.32, "r²SCAN+rVV10": 1.31, "PBEsol": 1.06, "HSE06": 1.78, "DD-PBE0": 1.85}, "flaws_summed_over_these_cells": {"As with 4 bonds": 1, "Ge with 3 bonds": 2, "Ge with 2 bonds": 2, "Se with 3 bonds": 3, "Se with 1 bonds": 2}}, "definitions": "A cell's barrier is the highest top on the lowest chain of hops found that takes the guest from its lowest site to a site at least 10 Å away, and counts from the lowest site. The search, in r²SCAN, pulled the guest from the low sites in many directions, ran elastic bands between some of them, converged the saddles that mattered, and relaxed to both sides of each. The other methods were run only at the first site and r²SCAN's one or two highest tops, so they can miss their own highest. It's that atom's own barrier, with no field and no other defect. The charge is the whole cell's, and the barrier has no correction for its images. The film's strain energy is that of its atoms as they stand, with the guest taken away, over the untouched film. Its lasting change compares the last site with the first, each emptied and relaxed. Two of the film's atoms count as bonded up to 0.33 Å over their covalent radii's sum, unless both are Si, Ge, B or P and they share two or more N, O or C neighbours. A bond is listed as broken or made only if their distance also changes by over 0.5 Å, and a metal's contacts with metals, Si or Ge aren't listed.", "this_charge's_mean_energy_over_the_stablest_at_mid-gap_eV": {"r²SCAN": 0.0, "HSE06": 0.0}, "methods_spread_percent_of_r²SCAN's": 11, "methods_agree_on_the_cells'_order": true, "by_cell": {"cell 1": {"search": "6 paths that a learned potential proposed, 150 pulls (53 of them drawing together atoms of the film that had lost a bond) and 12 bands met 180 sites and 28 converged saddles, in 14,621 force calls, of which the last 3,864 gained little or nothing.", "r²SCAN": {"lowest_site": {"film's_bonds_changed": {"broken": {"As–Se": 1, "As–As": 1}, "made": {"As–Se": 1}}, "neighbours_Å": "Ge 2.39, As 2.48, Se 2.50, Se 2.51, Se 2.55, Se 2.57", "guest's_Bader_charge_e": 0.21, "cell's_moment_μB": 0, "film's_strain_energy_eV": 1.97, "atoms_within_3.6_Å_of_the_guest_xyz": "Ge -1.05 2.14 0.01; As 1.37 -1.97 -0.63; Se -2.13 -1.18 -0.53; Se 2.16 0.73 1.05; Se 0.61 0.47 -2.43; Se -0.86 -1.16 2.12; Ge -0.70 -3.12 -1.08"}, "highest_top": {"distance_from_the_lowest_site_Å": 8.3, "film's_bonds_changed_since_then": {"broken": {"As–Ge": 1, "As–Se": 1}, "made": {"As–Se": 1, "As–As": 1}}, "neighbours_Å": "Ge 2.28, As 2.45, As 2.45, As 2.48, As 2.81, Se 2.86", "guest's_Bader_charge_e": -0.05, "cell's_moment_μB": 0, "film's_strain_energy_eV": 2.06, "atoms_within_3.6_Å_of_the_guest_xyz": "Ge 1.50 -0.61 -1.60; As -1.49 1.54 1.18; As 0.23 -2.02 1.36; As -1.16 0.93 -1.98; As -0.14 -2.66 -0.91; Se 2.81 0.43 0.25; Se -3.20 -1.20 -0.10"}, "hops": [{"top_eV": 2.15, "neighbours_at_the_top_Å": "Ge 2.31, Se 2.38, Se 2.38, Se 2.47, Se 3.03", "next_site_eV": 0.63, "neighbours_there_Å": "Ge 2.33, Se 2.48, Se 2.48, Se 2.52, Se 2.58, Se 2.60", "guest_moves_Å": 1.6, "film's_largest_move_Å": 1.2, "lesser_sites_passed": 2}, {"top_eV": 1.72, "neighbours_at_the_top_Å": "Ge 2.26, Se 2.46, Se 2.47, Se 2.54, Se 2.58", "next_site_eV": 0.6, "neighbours_there_Å": "As 2.40, Se 2.41, Se 2.42, Se 2.49, Ge 2.52, As 2.60", "guest_moves_Å": 1.8, "film's_largest_move_Å": 2.3, "lesser_sites_passed": 2}, {"top_eV": 1.96, "neighbours_at_the_top_Å": "As 2.34, Se 2.34, Se 2.50, As 2.52, Ge 2.59", "next_site_eV": 0.98, "neighbours_there_Å": "As 2.27, Se 2.41, As 2.43, As 2.44, Se 2.57", "guest_moves_Å": 4.7, "film's_largest_move_Å": 1.7, "lesser_sites_passed": 6}, {"top_eV": 1.74, "neighbours_at_the_top_Å": "As 2.25, As 2.43, As 2.43, Se 2.47, Se 2.94, Se 3.03, As 3.03, As 3.12", "next_site_eV": 0.59, "neighbours_there_Å": "As 2.34, As 2.40, As 2.46, Se 2.51, Se 2.52, As 2.55, As 2.62", "guest_moves_Å": 1.3, "film's_largest_move_Å": 1.5}, {"neighbours_at_the_top_Å": "Ge 2.28, As 2.45, As 2.45, As 2.48, As 2.81, Se 2.86", "next_site_eV": 1.02, "neighbours_there_Å": "Ge 2.36, Ge 2.44, Se 2.53, As 2.55, As 2.58, Se 2.59, As 2.67", "guest_moves_Å": 5.6, "film's_largest_move_Å": 1.9, "lesser_sites_passed": 10}, {"top_eV": 2.09, "neighbours_at_the_top_Å": "As 2.33, As 2.38, As 2.42, Ge 2.48, Se 2.50", "next_site_eV": 1.26, "neighbours_there_Å": "As 2.29, As 2.41, Se 2.42, Ge 2.53, As 2.56, Se 2.58", "guest_moves_Å": 1.8, "film's_largest_move_Å": 2.4, "lesser_sites_passed": 3}], "film's_bonds_changed_at_the_end": {"broken": {"As–As": 1, "As–Se": 2, "Ge–Se": 1}, "made": {"As–Se": 1, "As–As": 1}}, "lasting_change_in_the_film_eV": 0.3}}, "cell 2": {"search": "10 paths that a learned potential proposed, 365 pulls (140 of them drawing together atoms of the film that had lost a bond) and 14 bands met 372 sites and 54 converged saddles, in 35,914 force calls, of which the last 1,657 gained little or nothing.", "r²SCAN": {"lowest_site": {"film's_bonds_changed": {"broken": {"As–As": 1, "As–Se": 1, "Ge–Se": 3}, "made": {"As–Se": 2, "As–Ge": 1, "Ge–Se": 1}}, "neighbours_Å": "As 2.42, Se 2.44, Ge 2.46, Se 2.46, Se 2.48, Se 2.48", "guest's_Bader_charge_e": 0.23, "cell's_moment_μB": 0, "film's_strain_energy_eV": 2.46, "atoms_within_3.6_Å_of_the_guest_xyz": "As -1.51 -0.67 -1.77; Se 1.44 1.06 -1.66; Ge 1.70 0.85 1.56; Se -0.94 2.25 0.36; Se -1.48 -1.12 1.64; Se 0.99 -2.28 0.02"}, "highest_top": {"distance_from_the_lowest_site_Å": 3.8, "film's_bonds_changed_since_then": {"broken": {"As–Se": 1, "As–Ge": 1}, "made": {"As–As": 1, "As–Se": 1, "Ge–Se": 2}}, "neighbours_Å": "As 2.46, As 2.51, Se 2.54, Ge 2.56, Se 2.57, Ge 2.66, Se 2.67, Se 2.68", "guest's_Bader_charge_e": 0.09, "cell's_moment_μB": 0, "highest_filled_level": {"over_the_film's_valence_edge_eV": 0.36, "share_on_the_guest": 0.2}, "film's_strain_energy_eV": 1.73, "atoms_within_3.6_Å_of_the_guest_xyz": "As 0.45 2.41 -0.16; As -2.36 -0.72 0.46; Se -1.14 -1.94 -1.20; Ge 0.97 -2.35 0.28; Se -0.82 0.33 2.41; Ge 1.24 -0.03 -2.35; Se 2.60 -0.38 -0.43; Se -0.72 1.54 -2.08"}, "hops": [{"top_eV": 2.35, "neighbours_at_the_top_Å": "As 2.44, Se 2.47, Se 2.50, Se 2.51, Ge 2.62, As 2.72", "next_site_eV": 0.41, "neighbours_there_Å": "As 2.48, Se 2.50, As 2.50, Ge 2.57, Se 2.59, Ge 2.61, Se 2.62, Se 2.76", "guest_moves_Å": 3.0, "film's_largest_move_Å": 1.7, "lesser_sites_passed": 3}, {"top_eV": 2.28, "neighbours_at_the_top_Å": "Se 2.35, Ge 2.37, Ge 2.46, As 2.47, Se 2.63, Se 2.88", "next_site_eV": 0.91, "neighbours_there_Å": "Se 2.39, Ge 2.40, Ge 2.44, As 2.47, Se 2.54, Se 2.61", "guest_moves_Å": 3.2, "film's_largest_move_Å": 1.0, "lesser_sites_passed": 6}, {"top_eV": 2.35, "neighbours_at_the_top_Å": "As 2.46, As 2.51, Se 2.54, Ge 2.56, Se 2.57, Ge 2.66, Se 2.67, Se 2.68", "next_site_eV": 0.37, "neighbours_there_Å": "As 2.39, As 2.42, As 2.45, Se 2.54, As 2.55, Se 2.64, As 3.18", "guest_moves_Å": 3.1, "film's_largest_move_Å": 1.4, "lesser_sites_passed": 9}, {"top_eV": 2.27, "neighbours_at_the_top_Å": "As 2.42, As 2.50, Se 2.54, As 2.55, Se 2.55, As 2.65, As 2.78", "next_site_eV": 0.7, "neighbours_there_Å": "As 2.41, As 2.42, As 2.52, Se 2.55, Se 2.56, Se 2.64", "guest_moves_Å": 2.3, "film's_largest_move_Å": 2.2, "lesser_sites_passed": 5}, {"top_eV": 1.85, "neighbours_at_the_top_Å": "As 2.39, Se 2.46, As 2.48, Se 2.53, Se 2.56, Se 2.82", "next_site_eV": 0.24, "neighbours_there_Å": "As 2.36, As 2.47, Se 2.48, Se 2.52, Se 2.58, Se 2.90", "guest_moves_Å": 0.3, "film's_largest_move_Å": 2.7, "lesser_sites_passed": 2}, {"top_eV": 2.12, "top_is": "the highest point of a pull or a band, as no saddle converged", "neighbours_at_the_top_Å": "Se 2.42, Se 2.43, As 2.48, As 2.52, Se 2.53, As 3.01", "next_site_eV": 2.05, "neighbours_there_Å": "Se 2.38, Se 2.40, As 2.44, As 2.50, Se 2.58", "guest_moves_Å": 2.2, "film's_largest_move_Å": 1.2, "lesser_sites_passed": 3}], "film's_bonds_changed_at_the_end": {"broken": {"As–As": 3, "As–Se": 4, "As–Ge": 1, "Ge–Se": 1}, "made": {"As–As": 4, "As–Se": 2, "Ge–Se": 3}}, "lasting_change_in_the_film_eV": -0.02}}}, "doubts": ["Some of these results are doubtful; see the notes after them."], "notes_on_the_results": {"doubts": ["At the lowest site in cell 1, the guest binds to or undoes a flaw of the cell's own (As with 4 bonds, Ge with 2 bonds, Se with 1 bonds), which may hold some of the charge, and may be rarer in a real film.", "At the lowest site in cell 2, the guest binds to or undoes a flaw of the cell's own (Ge with 3 bonds, Se with 1 bonds, Se with 3 bonds), which may hold some of the charge, and may be rarer in a real film.", "The search in cell 2 was still finding lower chains or sites near its end."]}, "run_times": ["further relaxations at one charge, in r²SCAN at the searches' cutoff, in our DFT code, 2 runs (101 atoms): 211 to 233 s each on one H100.", "a stretch of the search for hops, in r²SCAN at the searches' cutoff, in our DFT code, 5 runs (101 atoms): 481 to 2,734 s each on one H100.", "searches for saddles and their ends with a learned potential, and not DFT, 4 runs (101 atoms): 307 to 611 s each on one shared H100.", "saddles from proposed paths, in r²SCAN at the searches' cutoff, in our DFT code, 2 runs (101 atoms): 483 to 577 s each on one H100.", "single points in r²SCAN, with the search for lower states, in our DFT code, 8 runs (100 to 101 atoms): 93 to 3,108 s each on 8 vCPUs (AMD EPYC, AMD EPYC 9755).", "single points in r²SCAN, then r²SCAN+rVV10, then PBEsol, with the search for lower states, in our DFT code, 6 runs (101 atoms): 596 to 1,493 s each on 8 vCPUs (AMD EPYC 9755).", "single points in HSE06, then DD-PBE0, with the search for lower states, in our DFT code, 6 runs (101 atoms): 50 to 162 s each on one H100.", "relaxations of the film with the guest taken out, in r²SCAN at the searches' cutoff, in our DFT code, 2 runs (100 atoms): 697 to 801 s each on 4 vCPUs (AMD EPYC 9755).", "bands that could complete a lower chain, in r²SCAN at the searches' cutoff, in our DFT code (101 atoms): 64 s on one H100."]}